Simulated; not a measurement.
{"formula": "Cd2Zn2TeSe3", "space_group": "C2", "property": "vacancy", "of": {"defect": "Te vacancy", "charge": 0}, "method": {"name": "r²SCAN+rVV10 supercell, relaxed in a fixed cell", "program": "dft", "known_error": "In 25 pure metals the vacancy's energy was 0.3 eV from the measured one on average and up to 1.1 eV off, and five vacancies other than O's in compounds with a gap were 0.2 to 1.1 eV too low; no alloy or metallic compound was checked, and of magnetic compounds only two oxides, whose O vacancies were 0.3 and 0.9 eV too high."}, "notes": ["It is in a supercell of 64 atoms that repeats every 12.0 Å.", "In the compound the chemical potential of Te is at most its element's, and wherever it is lower, the vacancy costs less by as much.", "Only the neutral defect was calculated, though in a crystal with a gap a charged one may cost less.", "The values leave out spin–orbit coupling.", "The remaining notes are on the crystal's structure and ground state.", "The gap in r²SCAN+rVV10 is typically 20 to 30% too narrow, by our tests.", "With spin–orbit coupling a gap in r²SCAN+rVV10 is usually too narrow, so it needn't be nearer the real one than the gap without."], "values": {"formation_energy_with_its_atom_put_in_its_element_eV": 2.73, "the_same_with_no_atom_moved_eV": 3.99, "element_as": "trigonal Te (space group P3_121)", "change_of_net_moment_muB": 0.0}, "structure": {"cell": {"a": 13.194, "b": 6.001, "c": 6.009, "beta": 116.52}, "sites": [["Cd", "4c", 0.1294, 0, 0.869], ["Zn", "4c", 0.1299, 0.5229, 0.3917], ["Te", "2a", 0, 0.2897, 0], ["Se", "2b", 0, 0.7364, 0.5], ["Se", "4c", 0.2499, 0.2645, 0.7224]], "relaxed_in": "r²SCAN+rVV10", "starting_structure": "a calculated one from the Open Quantum Materials Database"}, "ground_state": {"method": "r²SCAN+rVV10", "program": "dft", "energy_above_hull_meV_per_atom": 25, "magnetic_order": "none"}, "notes_on_the_results": {"notes": ["Relaxing moves the nearest atoms: 2 Zn by 0.33 Å outwards; 2 Cd by 0.86 Å inwards. The only distance that shortens by 0.4 Å or more, to under 3.6 Å, is Cd–Cd, from 4.35 to 2.79 Å.", "The crystal's gap in r²SCAN+rVV10 is 1.27 eV, and the vacancy leaves no level deep in it, and no free electrons or holes. Its filled levels lie in the valence band or near it, so any electrons that it frees lie that low, which doesn't rule out a deep donor.", "A learned potential (PET-OMat) gave DFT its first guess. It also pushed the atoms around this vacancy to look for other minima, and the lowest that it reached in that way led DFT to the same energy as another starting structure. From the undistorted crystal, DFT reached the same energy."]}, "run_times": {"this_property": ["The learned potential PET-OMat, relaxations of a supercell with a vacancy (63 atoms, 1 defect position): 30 s on 16 vCPUs (AMD EPYC).", "r²SCAN+rVV10 relaxation in a fixed cell, 4 runs (5 k-points): from 62 s (63 atoms, 11 steps) to 1.8 min (63 atoms, 8 steps) on 16 vCPUs, summing to 5.7 min.", "r²SCAN+rVV10 single point, 8 runs (63 atoms): from 39 s (5 k-points, spin-polarised) to 2.1 min (12 k-points) on 16 vCPUs, summing to 10 min.", "r²SCAN+rVV10 single point, 2 runs (8 atoms): 16 s (40 k-points) and 19 s (96 k-points) on 4 vCPUs (Intel Xeon 6975P-C).", "Together these used 4.3 vCPU-hours.", "Its runs, timed or not, include those on the perfect crystal, but not any shared ones behind its element's energy."]}}